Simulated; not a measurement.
{"formula": "Rb4Mg3F10", "space_group": "I4/mmm", "property": "electric field gradients and quadrupole couplings", "method": {"name": "r²SCAN", "program": "dft", "known_error": "In our tests on 74 crystals, 83 quadrupole couplings of various elements lay typically 10% from the measured ones, and within 25% four times in five, though small ones can be far off."}, "notes": ["The gradients are for atoms at rest. Vzz is the tensor's principal value of largest size. A coupling is the size of eQVzz/h, for the isotope's tabulated quadrupole moment Q (Stone, IAEA, INDC(NDS)-0833, 2021). A site's number counts its element's sites in the structure's order.", "The remaining notes are on the crystal's structure and ground state.", "The gap of a halide in r²SCAN is typically 25 to 35% too narrow, by our tests."], "structure": {"cell": {"a": 4.057, "c": 30.031}, "sites": [["Rb", "4e", 0, 0, 0.2965], ["Rb", "4e", 0, 0, 0.4323], ["Mg", "2a", 0, 0, 0], ["Mg", "4e", 0, 0, 0.1353], ["F", "4c", 0, 0.5, 0], ["F", "4e", 0, 0, 0.0676], ["F", "4e", 0, 0, 0.2016], ["F", "8g", 0, 0.5, 0.1354]], "relaxed_in": "r²SCAN", "starting_structure": "a calculated one from the Alexandria database"}, "values": {"sites": {"Rb1": {"Vzz_1e21_V_per_m2": 0.173, "asymmetry": 0.0, "isotope": "87Rb", "quadrupole_coupling_size_MHz": 0.558, "highest_NQR_line_MHz": 0.279}, "Rb2": {"Vzz_1e21_V_per_m2": 0.048, "asymmetry": 0.0, "isotope": "87Rb", "quadrupole_coupling_size_MHz": 0.156, "highest_NQR_line_MHz": 0.078}, "Mg1": {"Vzz_1e21_V_per_m2": 0.017, "asymmetry": 0.0, "Vzz_axis": "along c (towards a neighbouring F)", "isotope": "25Mg", "quadrupole_coupling_size_MHz": 0.08, "highest_NQR_line_MHz": 0.024}, "Mg2": {"Vzz_1e21_V_per_m2": -0.4, "asymmetry": 0.0, "Vzz_axis": "along c (towards a neighbouring F)", "isotope": "25Mg", "quadrupole_coupling_size_MHz": 1.93, "highest_NQR_line_MHz": 0.578}, "F1": {"Vzz_1e21_V_per_m2": 5.49, "asymmetry": 0.0}, "F2": {"Vzz_1e21_V_per_m2": 5.47, "asymmetry": 0.0}, "F3": {"Vzz_1e21_V_per_m2": 2.53, "asymmetry": 0.0}, "F4": {"Vzz_1e21_V_per_m2": 5.13, "asymmetry": 0.03}}}, "ground_state": {"method": "r²SCAN", "program": "dft", "energy_above_hull_meV_per_atom": 0, "magnetic_order": "none"}, "run_times": {"this_property": ["r²SCAN single point with electric field gradients (17 atoms, 243 k-points): 24 s on 4 vCPUs (Intel Xeon)."]}}